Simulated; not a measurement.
{"formula": "Cs2CeUSe6", "space_group": "Fm-3m", "property": "electric field gradients and quadrupole couplings", "method": {"name": "r²SCAN+rVV10", "program": "dft", "known_error": "In our tests on 74 crystals, 83 quadrupole couplings of various elements lay typically 10% from the measured ones, and within 25% four times in five, though small ones can be far off."}, "notes": ["The gradients are for atoms at rest. Vzz is the tensor's principal value of largest size.", "Spin–orbit coupling is left out, which can move the gradients at and beside Ce and U. In our tests it moved some heavy elements' by next to nothing, and Bi's in Bi₂Se₃ by over half.", "The remaining notes are on the crystal's structure and ground state.", "r²SCAN leaves the 4f electron of trivalent Ce at the Fermi level, which can make an insulator a metal. A partly filled 4f shell has several states in r²SCAN, and a calculation can end in one that is up to 0.1 eV per atom above the lowest.", "The ground state's two gaps alone don't show whether spin–orbit coupling has inverted the bands.", "With spin–orbit coupling a gap in r²SCAN+rVV10 is usually too narrow, unless the bands are inverted, so it needn't be nearer the real one than the gap without."], "caution": "The crystal's structure or ground state is in some doubt; see the notes after the results.", "values": {"sites": {"Cs": {"Vzz_1e21_V_per_m2": 0.0}, "Ce": {"Vzz_1e21_V_per_m2": 0.0}, "U": {"Vzz_1e21_V_per_m2": 0.0}, "Se": {"Vzz_1e21_V_per_m2": -1.59, "asymmetry": 0.0, "Vzz_axis": "along ⟨100⟩ (along its bonds to Ce and U)"}}}, "structure": {"cell": {"a": 10.968}, "sites": [["Cs", "8c", 0.25, 0.25, 0.25], ["Ce", "4a", 0, 0, 0], ["U", "4b", 0.5, 0.5, 0.5], ["Se", "24e", 0.2568, 0, 0]], "relaxed_in": "r²SCAN+rVV10", "starting_structure": "a calculated one from the Alexandria database"}, "ground_state": {"method": "r²SCAN+rVV10", "program": "dft", "energy_above_hull_meV_per_atom": 66, "magnetic_order": "none"}, "notes_on_the_results": {"notes": ["Among the atoms of Se, Vzz lies along 3 different directions.", "By Löwdin's projections, Se's p orbital along the axis of Vzz holds 1.40 electrons, and the two across it 1.50 each on average. These counts move charge from anions to cations, so they compare only between sites with like neighbours, and to about 0.03 electron. In our tests an imbalance of under 0.2 electron followed the gradient poorly.", "The remaining notes are on the crystal's structure and ground state.", "In r²SCAN+rVV10, a gap as narrow as this crystal's is often half the real one, or less.", "Its Ce comes out tetravalent, with no moment, which is doubtful in a compound without N, O, F or Cl: in our tests Ce was trivalent in all 30 such compounds that had a gap and a measured structure, though most of their formulas ask for that. So the real crystal, if it exists, may have moments on Ce, and then a narrower gap or none, whatever the method's usual error."]}, "run_times": {"this_property": ["r²SCAN+rVV10 single point with electric field gradients (10 atoms, 5×5×5 k-mesh): 3.3 min on 4 vCPUs (Intel Xeon).", "r²SCAN+rVV10 single point (10 atoms, 5×5×5 k-mesh): 3.4 min on 4 vCPUs (Intel Xeon).", "Together these used 27 vCPU-minutes."]}}